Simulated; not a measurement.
{"subject": "Diffusion of one Ag adatom on Ta(100)", "series": ["Adatoms on Ta(100), in which the adatom changes", "Ag adatoms on metals' bcc (100) faces, in which the substrate's metal changes"], "substrate": "The cell has Ta₉₆ and one adatom, in 13.18 × 13.18 Å at 90°, and is 23.7 Å high. It was cut from the bcc crystal (a = 3.294 Å in r²SCAN+rVV10), and its lowest 32 atoms are held. The clean slab was relaxed in each semilocal method, also from one random shake, which found nothing lower by over 0.02 eV. No other reconstruction was tried, whatever the real face does.", "method": {"r²SCAN+rVV10": "Plane-wave PAW in the DFT code, with a cutoff of 450 eV (the middle of a smooth one), 3 × 3 k-points centred on Γ, Gaussian smearing of 0.15 eV extrapolated to zero, and a dipole correction. Sites and saddles were run without spin, unless a test of each found a lower magnetic state. Each site and saddle is converged to 0.03 eV/Å on DFT's own forces, and each saddle's DFT curvature along its path is negative or nearly zero, unless a doubt says otherwise. Forces had an SCF tolerance of 1e-6 eV an atom, which is looser than the default. Each energy had the default, and the program's search for lower electronic states.", "PBEsol": "Converged in the same way at its own lattice constant (-0.4%), with a cutoff of 420 eV. Its points began at r²SCAN+rVV10's, and it had no search of its own for other sites or paths.", "RPBE": "Converged in the same way at its own lattice constant (+1.4%), with a cutoff of 420 eV. Its points began at r²SCAN+rVV10's, and it had no search of its own for other sites or paths.", "search": "The learned potential PET-MAD-S v1.6.0 and then PET-OMat-S v1.0.0, corrected to this case's 11 r²SCAN+rVV10 points, proposed the structures. From 5 unlike places it found 1 site and traced 1 path between sites, and 2 exchanges with one surface atom, of which DFT followed the lowest if it came within about 0.6 eV of the hops. Every energy here is DFT's, but which sites a saddle joins, and the stability of each point in other directions, rest on that corrected potential. An exchange that DFT didn't follow can still end far below the adatom's lowest site.", "left_out": "The energies have no zero-point or thermal part, and no spin–orbit coupling. The cell is neutral, and the surface has no defects but those named."}, "known_errors": ["Against 87 measured barriers on flat faces, mostly of metals, r²SCAN+rVV10's median error is 26% (0.08 eV), more often too high than too low, which misses our mark of 20%. Between cases that share an adatom or a substrate and differ by over 0.1 eV, it has the right order in 169 of 186 pairs, with a mean error of 47% of the mean difference. The measurements have errors too, and those of different laboratories sometimes differ severalfold. On the 67 that all three have, the median errors are 25% in r²SCAN+rVV10, 26% in PBEsol and 19% in RPBE.", "Against 26 measured adsorption energies of metal atoms, nearly all on metals, r²SCAN+rVV10's median error is 26% (0.53 eV; always guessing the measured median gives 15%), and it binds too strongly in 21. That misses our mark of 10%.", "A harder search from other starts, begun on another potential, was made for 24 random cases of this sort. It changed none of 31 barriers by over 0.03 eV, and 2 more had a value in only one of the searches. Rearranged structures are only met by chance, and it met one over 0.1 eV below the usual search's lowest in 1 of those cases. In one its lowest site was 1.6 eV (20%) higher.", "In 15 random cases on flat metals, two more layers with a finer k-mesh and more vacuum changed barriers by a mean of 0.01 eV (2% of their mean size) and at most 0.03 eV, and adsorption energies by a mean of 0.04 eV (1% or less of their mean size) and at most 0.14 eV. In 1 case the larger cell gave no barrier. In one more the two cells' lowest sites were unlike structures, 2.8 eV apart.", "In 11 random cases on flat metals, a wider cell changed barriers by a mean of 0.01 eV (3% of their mean size) and at most 0.07 eV, and adsorption energies by a mean of 0.04 eV (1% of their mean size) and at most 0.11 eV. In one more the two cells' lowest sites were unlike structures, 1.1 eV apart."], "meanings": "An adsorption energy is from the clean slab and the free atom, and is negative where the atom binds. A barrier for hopping is the highest saddle on the lowest route that was found from the adatom's lowest site to a copy of it, less that site's energy. A structure counts as rearranged, and not as a site, if an atom of the slab has left its place, or if the adatom lies over 2 Å below where it would touch the slab from above (by covalent radii).", "energies_eV": {"barrier for hopping, in the easiest direction": {"r²SCAN+rVV10": 0.534, "PBEsol": 0.555, "RPBE": 0.372}, "adsorption energy": {"r²SCAN+rVV10": -3.282, "PBEsol": -3.276, "RPBE": -2.439}}, "agreement_between_methods": ["The barrier for hopping spans 0.183 eV among these 3 methods, or 38% of their mean size.", "The adsorption energy spans 0.843 eV among these 3 methods, or 28% of their mean size.", "They agree on the sign of each energy that more than one of them gives."], "rates_per_second": {"about": "At 25, 100, 250 and 400 °C, for crossing one copy of that saddle from the site that its barrier counts from, by transition-state theory with no tunnelling or recrossing. Every method takes r²SCAN+rVV10's prefactors, which treat the adatom alone, on a held slab, as a quantum harmonic oscillator. The prefactors haven't been checked against measurements, and an error of 0.1 eV in a barrier changes a rate 49-fold at 25 °C and 5.6-fold at 400 °C.", "hopping, in the easiest direction": {"prefactor": "1.8e12, 1.8e12, 1.8e12, 1.8e12 (from vibrations of 2.1, 2.1 and 3.1 THz at the site, and 2.1 and 3.5 THz across the saddle)", "r²SCAN+rVV10": "1.7e3, 1.1e5, 1.3e7, 1.8e8", "PBEsol": "7.4e2, 5.7e4, 8.0e6, 1.2e8", "RPBE": "9.1e5, 1.7e7, 4.6e8, 2.9e9", "fastest_over_slowest": "1.2e3, 3.0e2, 58, 23"}}, "routes_in_r²SCAN+rVV10": {"barrier for hopping, in the easiest direction": "Routes of this height span the whole plane. On the corrected potential one of them has 1 move, of 3.3 Å, and advances by (0.0, 3.3) Å."}, "sites_and_saddles_in_r²SCAN+rVV10": {"lowest site": {"place": "a fourfold hollow", "nearest_neighbours_A": "4 Ta at 2.90, 1 Ta at 3.34", "height_over_the_clean_slab's_outermost_atom_A": 1.84, "most_displaced_atom_of_the_slab": "Ta, by 0.06 Å", "adatom's_Bader_charge_e": -0.61, "adatom's_Hirshfeld_moment_muB": 0.0, "change_in_the_work_function_eV": 0.02, "atoms_around_the_adatom_A": "Ag 0.00 0.00 0.00; Ta 1.61 1.61 -1.81; Ta -1.61 1.61 -1.81; Ta 1.61 -1.61 -1.81; Ta -1.61 -1.61 -1.81; Ta 0.00 0.00 -3.34"}, "saddle of the hop": {"energy_over_the_lowest_site_eV": 0.534, "place": "a bridge", "nearest_neighbours_A": "2 Ta at 2.76", "height_over_the_clean_slab's_outermost_atom_A": 2.3, "most_displaced_atom_of_the_slab": "Ta, by 0.07 Å", "adatom's_Bader_charge_e": -0.51, "adatom's_Hirshfeld_moment_muB": 0.0, "change_in_the_work_function_eV": -0.08, "adatom's_rough_share_of_the_motion_along_the_path": 0.98, "atoms_around_the_adatom_A": "Ag 0.00 0.00 0.00; Ta 0.00 1.59 -2.25; Ta 0.00 -1.59 -2.25; Ta -1.64 0.00 -3.79; Ta 1.64 0.00 -3.79; Ta 3.24 1.63 -2.29; Ta -3.24 1.63 -2.29; Ta -3.24 -1.63 -2.29; Ta 3.24 -1.63 -2.29"}}, "clean_surface": {"work_function_eV": {"r²SCAN+rVV10": 3.9, "PBEsol": 3.87, "RPBE": 3.62}, "top_layer's_d_band_centre_from_the_Fermi_level_eV": {"r²SCAN+rVV10": {"Ta": 0.92}}}, "free_atom": {"moment_muB": {"r²SCAN+rVV10": 1.0, "PBEsol": 1.0, "RPBE": 1.0}}, "run_times": ["r²SCAN+rVV10 relaxation of a bulk metal in the DFT code (1 atoms): 12 s on 8 vCPUs (AMD EPYC).", "r²SCAN+rVV10 relaxation of a clean slab (96 atoms): 1,426 s on 16 vCPUs (AMD EPYC).", "search for sites and paths on the learned potential PET-MAD-S v1.6.0 (97 atoms): 148 s on 8 vCPUs (AMD EPYC).", "r²SCAN+rVV10 single points that steer the search in the DFT code, 3 runs (97 atoms): 12 to 32 s each on one H100.", "search for sites and paths on the learned potential PET-OMat-S v1.0.0, corrected to the DFT points so far, 3 runs (97 atoms): 88 to 165 s each on 8 vCPUs (AMD EPYC, Intel Xeon).", "r²SCAN+rVV10 points that settle a minimum, and its search for lower states, in the DFT code (97 atoms): 68 s on one H100.", "r²SCAN+rVV10 points that settle a saddle, and its search for lower states, in the DFT code (97 atoms): 75 s on one H100.", "r²SCAN+rVV10 single point of a clean slab, with the search for lower states, in the DFT code (96 atoms): 3,203 s on 16 vCPUs (AMD EPYC).", "r²SCAN+rVV10 states of a free atom in the DFT code (1 atoms): 28 s on 8 vCPUs (AMD EPYC).", "r²SCAN+rVV10 single points for the adatom's vibrations in the DFT code, 2 runs (97 atoms): 33 s each on one H100.", "PBEsol relaxation of a bulk metal in the DFT code (1 atoms): 8 s on 8 vCPUs (AMD EPYC).", "PBEsol relaxation of a clean slab, 2 runs (96 atoms): 50 to 502 s each on 16 vCPUs (AMD EPYC).", "PBEsol single point of a clean slab, with the search for lower states, in the DFT code (96 atoms): 601 s on 16 vCPUs (AMD EPYC).", "PBEsol states of a free atom in the DFT code (1 atoms): 9 s on 8 vCPUs (AMD EPYC).", "PBEsol points that settle a minimum, and its search for lower states, in the DFT code (97 atoms): 34 s on one H100.", "PBEsol points that settle a saddle, and its search for lower states, in the DFT code (97 atoms): 36 s on one H100.", "RPBE relaxation of a bulk metal in the DFT code (1 atoms): 9 s on 8 vCPUs (AMD EPYC).", "RPBE relaxation of a clean slab, 2 runs (96 atoms): 108 to 612 s each on 16 vCPUs (AMD EPYC, Intel Xeon).", "RPBE single point of a clean slab, with the search for lower states, in the DFT code (96 atoms): 774 s on 16 vCPUs (Intel Xeon).", "RPBE states of a free atom in the DFT code (1 atoms): 10 s on 8 vCPUs (AMD EPYC).", "RPBE points that settle a minimum, and its search for lower states, in the DFT code (97 atoms): 46 s on one H100.", "RPBE points that settle a saddle, and its search for lower states, in the DFT code (97 atoms): 43 s on one H100."]}